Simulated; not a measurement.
{"formula": "SrY2Rh9", "space_group": "R-3m", "property": "electric field gradients and quadrupole couplings", "method": {"name": "r²SCAN", "program": "dft", "known_error": "In our tests on 74 crystals, 83 quadrupole couplings of various elements lay typically 10% from the measured ones, and within 25% four times in five, though small ones can be far off."}, "notes": ["The gradients are for atoms at rest. Vzz is the tensor's principal value of largest size. A coupling is the size of eQVzz/h, for the isotope's tabulated quadrupole moment Q (Stone, IAEA, INDC(NDS)-0833, 2021). A site's number counts its element's sites in the structure's order."], "caution": "Some of these results are doubtful; see the notes after them.", "values": {"sites": {"Sr": {"Vzz_1e21_V_per_m2": 4.93, "asymmetry": 0.0, "Vzz_axis": "along c", "isotope": "87Sr", "quadrupole_coupling_size_MHz": 36.3, "highest_NQR_line_MHz": 6.05}, "Y": {"Vzz_1e21_V_per_m2": 2.9, "asymmetry": 0.0}, "Rh1": {"Vzz_1e21_V_per_m2": -2.55, "asymmetry": 0.0}, "Rh2": {"Vzz_1e21_V_per_m2": 0.46, "asymmetry": 0.0}, "Rh3": {"Vzz_1e21_V_per_m2": -1.48, "asymmetry": 0.36}}}, "structure": {"cell": {"a": 5.282, "c": 25.943}, "sites": [["Sr", "3a", 0, 0, 0], ["Y", "6c", 0, 0, 0.1385], ["Rh", "3b", 0, 0, 0.5], ["Rh", "6c", 0, 0, 0.3325], ["Rh", "18h", 0.167, 0.833, 0.2504]], "relaxed_in": "r²SCAN", "starting_structure": "a calculated one from the Alexandria database"}, "ground_state": {"method": "r²SCAN", "program": "dft", "energy_above_hull_meV_per_atom": 0, "magnetic_order": "none"}, "notes_on_the_results": {"notes": ["At Y, Rh1, Rh2 and Rh3, a coarser mesh of k-points may change the gradient by up to a quarter, or by 0.04 × 10²¹ V/m² where it is small."]}, "run_times": {"this_property": ["r²SCAN single point with electric field gradients (12 atoms, 864 k-points): 12 s on 16 vCPUs (AMD EPYC).", "r²SCAN single point with electric field gradients (12 atoms, 500 k-points): 25 s on 4 vCPUs (AMD EPYC).", "Together these used 4.9 vCPU-minutes."]}}